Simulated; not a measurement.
{"formula": "AlH3", "space_group": "Pnnm", "property": "refractive index and optical absorption", "method": {"name": "r²SCAN by independent particles, moved to HSE06's gap, without excitons, local fields, phonons or spin–orbit coupling", "program": "dft", "known_error": "In our tests on 54 crystals with direct gaps over 1.2 eV, it missed the refractive index measured below the gap by 3% on average, while Abbe numbers were about a quarter too high, and absorption near the edge was often only half the measured."}, "notes": ["Coordinates of k are in the reciprocal axes of the conventional cell.", "The remaining notes are on the crystal's structure and ground state.", "A real form can lie above another if it is made at high pressure or temperature. DFT can also misrank two forms, as r²SCAN puts rutile above anatase, and hcp Co above bcc.", "The gap in r²SCAN is typically 20 to 30% too narrow, by our tests."], "values": {"refractive_index_at_long_wavelengths": 1.88, "electronic_permittivity": 3.54, "refractive_index_at_589_nm": 1.93, "refractive_index_at_589_nm_by_polarisation": {"along a": 1.92, "along b": 1.91, "along c": 1.97}, "birefringence_at_long_wavelengths": 0.051, "birefringence_at_589_nm": 0.057, "abbe_number": 25, "onset_of_direct_absorption_at_1_per_μm_eV": 4.78, "onset_above_band_gap_eV": 0.38, "onset_of_direct_absorption_at_10_per_μm_eV": 5.37, "direct_absorption_at_589_nm_per_μm": 0, "efficiency_of_an_ideal_solar_cell_0.5_μm_thick_by_direct_absorption_percent": 0.0}, "structure": {"cell": {"a": 5.383, "b": 7.342, "c": 5.753}, "sites": [["Al", "2a", 0, 0, 0], ["Al", "4g", 0.2882, 0.4138, 0], ["H", "2c", 0, 0.5, 0], ["H", "4g", 0.1768, 0.1982, 0], ["H", "4g", 0.4009, 0.6377, 0], ["H", "8h", 0.2017, 0.9148, 0.2017]], "relaxed_in": "r²SCAN", "starting_structure": "a measured one from the Crystallography Open Database"}, "ground_state": {"method": "r²SCAN", "program": "dft", "energy_above_hull_meV_per_atom": 15, "magnetic_order": "none"}, "notes_on_the_results": {"notes": ["Every transition is moved up by 0.54 eV, which makes the least direct gap 4.55 eV, as in HSE06. The band gap in HSE06 is 4.39 eV, and without phonons nothing is absorbed between the two.", "The transition across r²SCAN's least direct gap, at a point near k = (0.33, 0, 0), is weak: its Kane energy 2|p|²/m is 0.31 eV, as a mean over polarisations (0.00 along a, 0.93 along b and 0.00 along c). The first transition at that point whose mean Kane energy is 1 eV or more lies 1.13 eV higher.", "Some polarisation reaches 1 per μm at 4.60 eV, and at 5.20 eV all of them do, a spread of 0.60 eV. By axis, it is first reached at 4.78 eV along a, 4.60 eV along b and 5.20 eV along c.", "Up to 12 eV, the mean ε₂, smoothed by 0.1 eV, has a peak of 6.6 at 8.1 eV.", "The onsets share the error of HSE06's gap. In our tests on crystals other than halides to which it gave 4 to 6 eV, HSE06 missed 14 measured band gaps by 0.4 eV on average, nearly always too narrow, and 28 edges of absorption by as much, either way.", "The remaining notes are on the crystal's structure and ground state.", "The crystal lies 15 meV per atom above another structure of this formula, one from the Materials Project in space group R-3c."]}, "run_times": {"this_property": ["HSE06 single point with band energies (24 atoms, 24 k-points, bands at 7 k-points): 8 s on 16 vCPUs (AMD EPYC).", "r²SCAN single point with independent-particle optics (24 atoms, 72 k-points, 36-point k-mesh for the optics, 75 bands, k·p interpolation between the k-points): 28 s on 4 vCPUs (AMD EPYC).", "r²SCAN single point with independent-particle optics (24 atoms, 72 k-points, 1 k-point for the optics, 37 empty bands): 7 s on 4 vCPUs (AMD EPYC).", "Together these used 4.5 vCPU-minutes."]}}